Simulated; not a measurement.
{"formula": "Na4BaHg3F12", "space_group": "Im-3", "property": "band gap", "method": {"name": "HSE06, without phonons or spin–orbit coupling, but for the values that name the coupling", "program": "dft"}, "notes": ["The change that spin–orbit coupling makes to the gap is from HSE06 made self-consistent with it."], "values": {"band_gap_eV": 4.05, "gap_type": "indirect, but nearly direct", "valence_top_at": "H", "conduction_bottom_at": "Γ", "least_direct_gap_eV": 4.07, "least_direct_gap_at": "Γ", "band_gap_with_spin_orbit_eV": 3.96, "least_direct_gap_with_spin_orbit_eV": 3.98}, "structure": {"cell": {"a": 8.342}, "sites": [["Na", "8c", 0.25, 0.25, 0.25], ["Ba", "2a", 0, 0, 0], ["Hg", "6b", 0, 0.5, 0.5], ["F", "24g", 0, 0.1722, 0.2984]], "relaxed_in": "r²SCAN", "starting_structure": "a calculated one from the Alexandria database"}, "ground_state": {"method": "r²SCAN", "program": "dft", "energy_above_hull_meV_per_atom": 19, "band_gap_eV": 2.74, "band_gap_with_spin_orbit_eV": 2.65, "magnetic_order": "none"}, "notes_on_the_results": {"on_the_method": {"known_error": "In our tests on ten ionic halides to which it gave 4 to 6 eV, HSE06 was 1.1 to 2.6 eV narrower than the measured band gap."}}, "run_times": {"this_property": ["HSE06 single point with band energies, 2 runs (20 atoms, bands at 1 k-point): 13 s (32 k-points) and 16 s (3×3×3 k-mesh) on 16 vCPUs.", "HSE06+SOC single point with band energies (20 atoms, 3×3×3 k-mesh, bands at 1 k-point): 98 s on 32 vCPUs (Intel Xeon).", "Together these used 60 vCPU-minutes."]}}